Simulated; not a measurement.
{"property": "hyperfine couplings of a paramagnetic defect, as ESR and ENDOR would see them", "host": "wurtzite GaN", "formula": "GaN", "defect": "In on a site of Ga next to a vacancy of Ga", "symbol": "In_Ga–v_Ga", "charge": 0, "spin_S": "3/2", "method": "Every coupling is calculated by DFT, and not measured, in the plane-wave PAW program VASP 6.6.1 (a patched build), with the tensors as in Szász, Hornos, Marsman and Gali (Phys. Rev. B 88, 075202). Each is under its method's name: the screened hybrid HSE06; DD-PBE0, an unscreened hybrid with a share of 1/ε∞ = 0.184 of exact exchange (with ε∞ from r²SCAN in our DFT code); the meta-GGA r²SCAN; or the GGA PBEsol. With less exact exchange a trapped carrier tends to spread further. The cell has 156 sites, on r²SCAN's lattice from our DFT code, with the Γ point alone, a cutoff of 405 eV and the PAW files Ga_d_GW, In_d and N. The starting structure and the spin came from an earlier search over sites, shapes and spins, in r²SCAN and HSE06 in our DFT code. HSE06 relaxed it at that spin, aiming at forces under 0.05 eV/Å. Each method was then made self-consistent at that one structure and spin, from HSE06's orbitals. To show the one k-point's error, which is probably smaller in the hybrids, PBEsol was also run on a 2×2×2 Monkhorst–Pack mesh. The contact term includes VASP's perturbative term for the core's polarisation at N, which VASP finds with a GGA's potential in every method. It leaves out the frozen core's polarisation at Ga and In. No zero-field splitting is given, since this method can't give one for spins on heavier atoms or on separate anions. The calculation is scalar-relativistic, with no spin–orbit coupling, and so has no g shift and no orbital term. It has no vibrations either. Nuclear spins, moments and abundances are from EasySpin's table, after Stone (IAEA INDC(NDS)-0658 and 0650).", "lab_check": "For nuclei other than transition-metal guests' own, the method passed its check against 73 measured couplings of 45 centres: HSE06's median error in a coupling's size was 7%, with 65 within 30%. DD-PBE0's was 7%, r²SCAN's 10% and PBEsol's 19%. HSE06's median error in 16 measured quadrupole couplings' sizes was 8%, and 58 of 71 centres had the point group of their source's model. Signs weren't checked, and many of the measured values were read from abstracts or from others' tables. Another 8 measured centres have no finished calculation.", "known_error": "In tests in HSE06 on a few centres, the largest coupling of the atom with the most spin changed by up to 7% in a cell twice as large (5 centres, in SiC, AlN, Si₃N₄ and HfO₂), by up to 3% with a higher cutoff and finer grids (9 centres), and by under 1% when relaxed further (10). In the first two of those tests, weaker couplings changed by up to 11% and 6%. All of those were at the Γ point. For five more centres in smaller cells of InGaZnO₄, In₂O₃ and ZnO, three of them at a mean-value point, the higher cutoff and finer grids changed none by over 4%. In narrower gaps the spin reaches further, and the errors are larger: for Se⁺ in Si, in PBEsol, 512 sites on a mesh changed the nearest Si's coupling by about 20%, and a weaker one by over a factor of two. Each PAW file was tested on a few small radicals or free ions, against all-electron X2C in PySCF in the same functional, with the coupling's operator by our own code. Each isotope below has VASP's error in a for the worst test with s-like spin, and for the worst with pure p or d spin, whose a comes from polarisation alone, where there was such a test. Those errors are percentages of the all-electron HSE06 value, and a positive one lies on the side away from zero. With p or d spin, much of r²SCAN's and PBEsol's difference from HSE06 in a is this error in the core's treatment, so b and the atoms' spins compare the functionals more fairly. The field gradients weren't tested in that way. Quadrupole couplings of B, Zn, Ga, Ge and In may be somewhat off. Searching 61 defects again, with three times the random moves, found a lower state at 7 of their 183 stable charges (4%).", "definitions": "Couplings are for H = S·A·I, with the state's whole spin S, and include the sign of the isotope's magnetic moment. The isotropic part a is the contact term. The axial part b is half of the dipolar principal value of largest size, so an axial tensor has a + 2b along its axis and a − b across it. At g = 2, 28.0 MHz splits a line by 1 mT. Vzz is the electric field gradient's principal value of largest size, and η is |Vxx − Vyy|/|Vzz|. In the methods other than HSE06, b and Vzz are from the principal values whose axes lie nearest to HSE06's. An atom's spin is the net spin, in electrons, of all the space that is nearer to it than to any other atom, so a vacancy's is shared among its neighbours. The parts by angular momentum are those within its PAW sphere, which misses much of a diffuse orbital and can take in some of a neighbour's. Places are in Å from the defect's middle. They and the axes are in the Cartesian frame of the primitive cell below. A small v is a vacancy.", "notes": ["Another state, with Sz = 1/2, was relaxed too, and in HSE06 lies 0.06 eV above this one. That one has opposed spins, and so is a mixture of spin states, whose own energies usually lie further apart."], "structure_in_HSE06": {"in_words": "One In lies on a 4-fold site of Ga, with 4 N at 2.06 to 2.15 Å. A 4-fold site of Ga is empty, 3.07 Å from the In.", "atoms_as_element_x_y_z_spin": ["In 0.77 -0.44 1.25 0.00", "N -0.94 0.54 0.65 0.29", "N 0.82 -2.47 0.66 0.00", "N 2.55 0.52 0.66 0.00", "N 0.82 -0.48 3.40 0.01", "N -0.77 2.51 -1.96 0.80", "N -2.56 -0.59 -1.96 0.80", "N 1.05 -0.60 -1.95 0.82"]}, "spin_on_all_atoms_by_element": {"HSE06": {"Ga": -0.04, "In": 0.0, "N": 3.04}, "DD-PBE0": {"Ga": -0.03, "In": 0.0, "N": 3.03}, "r²SCAN": {"Ga": -0.05, "In": 0.0, "N": 3.05}, "PBEsol": {"Ga": 0.02, "In": 0.0, "N": 2.98}, "PBEsol on the mesh": {"Ga": 0.02, "In": 0.0, "N": 2.97}}, "isotopes": {"¹¹⁵In": {"I": "9/2", "γ/2π_MHz/T": 9.386, "Q_barn": 0.77, "natural_abundance_percent": 95.71, "tests_on_radicals": {"with s-like spin": {"all_electron_a_in_HSE06_MHz": 3007, "VASP's_error_percent": {"HSE06": -3, "r²SCAN": 0, "PBEsol": 1}}, "with pure p spin": {"all_electron_a_in_HSE06_MHz": -489, "VASP's_error_percent": {"HSE06": -3, "r²SCAN": 2, "PBEsol": -2}}, "VASP's_error_in_b_in_HSE06_percent": 0}}, "¹⁴N": {"I": "1", "γ/2π_MHz/T": 3.078, "Q_barn": 0.02044, "natural_abundance_percent": 99.632, "tests_on_radicals": {"with s-like spin": {"all_electron_a_in_HSE06_MHz": 127, "VASP's_error_percent": {"HSE06": 2, "r²SCAN": 13, "PBEsol": 5}}, "with pure p spin": {"all_electron_a_in_HSE06_MHz": 26.2, "VASP's_error_percent": {"HSE06": 6, "r²SCAN": 67, "PBEsol": 22}}, "VASP's_error_in_b_in_HSE06_percent": 3}}, "⁶⁹Ga": {"I": "3/2", "γ/2π_MHz/T": 10.248, "Q_barn": 0.171, "natural_abundance_percent": 60.108, "tests_on_radicals": {"with s-like spin": {"all_electron_a_in_HSE06_MHz": 1783, "VASP's_error_percent": {"HSE06": -1, "r²SCAN": -3, "PBEsol": 0}}, "with pure p spin": {"all_electron_a_in_HSE06_MHz": -310, "VASP's_error_percent": {"HSE06": 22, "r²SCAN": 31, "PBEsol": 5}}, "VASP's_error_in_b_in_HSE06_percent": -2}}}, "about_the_shells": "No symmetry was imposed on the runs. The approximate point group has those of the crystal's operations that keep the nearby atoms within 0.07 Å (0.2 Å in a flexible network, if its bonds match), and the main spins and their couplings within 15%, in HSE06 or on a mesh if one was run. Spins and tensors are averaged over it, since the supercell and its k-point often have less symmetry than the defect. Where they split like nuclei by more than that, the group found is too low. A shell is the nuclei of one element that lie about as far from the defect's middle and whose principal values match within about 5% of the largest, by symmetry or by chance. Its values are their mean, and its place, neighbours and axis are those of one of them. Only the defect's own atoms, those with the most spin and the most strongly coupled are given, and none that lies nearly as close to the defect's image in the next cell. The values are for one frozen structure, whose spin can be gathered on fewer atoms than ESR finds. A real centre that hops or tunnels between like distortions shows their average, and one on another of the host's sites may differ.", "approximate_point_group": "Cs", "shells": [{"nucleus": "¹¹⁵In", "count": 1, "role": "the defect's own", "place_Å": "0.77 -0.44 1.25", "from_the_nearest_atom_with_the_most_spin_Å": 3.22, "neighbours": "4 N at 2.06 to 2.15 Å", "spin_on_each_atom": {"HSE06": -0.003, "DD-PBE0": -0.002, "r²SCAN": -0.002, "PBEsol": 0.001, "PBEsol on the mesh": 0.002}, "spin_in_its_sphere_in_HSE06": {"s": -0.003, "p": -0.002, "d": 0.002}, "isotropic_a_MHz": {"HSE06": -25.1, "DD-PBE0": -26.3, "r²SCAN": -31.4, "PBEsol": -30.1, "PBEsol on the mesh": -29.2}, "axial_b_MHz": {"HSE06": 0.78, "DD-PBE0": 0.91, "r²SCAN": 0.79, "PBEsol": 1.1, "PBEsol on the mesh": 1.13}, "principal_values_in_HSE06_MHz": [-26.2, -25.6, -23.6], "axis_of_b_in_HSE06": "0.85 -0.49 -0.22", "quadrupole_coupling_eQVzz/h_MHz": {"HSE06": -157, "DD-PBE0": -148, "r²SCAN": -142, "PBEsol": -133, "PBEsol on the mesh": -131}, "η_in_HSE06": 0.59}, {"nucleus": "¹⁴N", "count": 2, "place_Å": "-0.77 2.51 -1.96", "from_the_nearest_atom_with_the_most_spin_Å": 3.61, "neighbours": "3 Ga at 1.92 to 1.93 Å", "spin_on_each_atom": {"HSE06": 0.799, "DD-PBE0": 0.766, "r²SCAN": 0.754, "PBEsol": 0.646, "PBEsol on the mesh": 0.652}, "spin_in_its_sphere_in_HSE06": {"s": 0.023, "p": 0.514}, "isotropic_a_MHz": {"HSE06": 12.6, "DD-PBE0": 11.4, "r²SCAN": 19.6, "PBEsol": 8.44, "PBEsol on the mesh": 8.55}, "core's_part_of_a_in_HSE06_MHz": -12.5, "axial_b_MHz": {"HSE06": 12.2, "DD-PBE0": 11.8, "r²SCAN": 11.7, "PBEsol": 9.62, "PBEsol on the mesh": 9.76}, "principal_values_in_HSE06_MHz": [36.9, 0.43, 0.42], "axis_of_b_in_HSE06": "0.01 0.94 -0.35", "quadrupole_coupling_eQVzz/h_MHz": {"HSE06": 3.84, "DD-PBE0": 3.58, "r²SCAN": 3.42, "PBEsol": 2.41, "PBEsol on the mesh": 2.49}, "η_in_HSE06": 0.04}, {"nucleus": "¹⁴N", "count": 1, "role": "the one with the most spin in HSE06", "place_Å": "1.05 -0.60 -1.95", "neighbours": "3 Ga at 1.94 Å", "spin_on_each_atom": {"HSE06": 0.819, "DD-PBE0": 0.787, "r²SCAN": 0.769, "PBEsol": 0.648, "PBEsol on the mesh": 0.662}, "spin_in_its_sphere_in_HSE06": {"s": 0.023, "p": 0.524}, "isotropic_a_MHz": {"HSE06": 11.9, "DD-PBE0": 10.8, "r²SCAN": 19.1, "PBEsol": 7.71, "PBEsol on the mesh": 7.93}, "core's_part_of_a_in_HSE06_MHz": -12.7, "axial_b_MHz": {"HSE06": 12.4, "DD-PBE0": 12.0, "r²SCAN": 11.8, "PBEsol": 9.65, "PBEsol on the mesh": 9.91}, "principal_values_in_HSE06_MHz": [36.7, -0.5, -0.48], "axis_of_b_in_HSE06": "0.82 -0.47 -0.33", "quadrupole_coupling_eQVzz/h_MHz": {"HSE06": 3.99, "DD-PBE0": 3.74, "r²SCAN": 3.54, "PBEsol": 2.44, "PBEsol on the mesh": 2.59}, "η_in_HSE06": 0.01}, {"nucleus": "⁶⁹Ga", "count": 2, "place_Å": "0.86 3.21 -1.22", "from_the_nearest_atom_with_the_most_spin_Å": 3.88, "neighbours": "4 N at 1.92 to 1.95 Å", "spin_on_each_atom": {"HSE06": -0.005, "DD-PBE0": -0.004, "r²SCAN": -0.006, "PBEsol": -0.001, "PBEsol on the mesh": -0.001}, "spin_in_its_sphere_in_HSE06": {"s": -0.006, "p": -0.01, "d": 0.009}, "isotropic_a_MHz": {"HSE06": -33.5, "DD-PBE0": -31.9, "r²SCAN": -34.3, "PBEsol": -28.5, "PBEsol on the mesh": -27.0}, "axial_b_MHz": {"HSE06": -0.3, "DD-PBE0": -0.36, "r²SCAN": -0.26, "PBEsol": -0.6, "PBEsol on the mesh": -0.58}, "principal_values_in_HSE06_MHz": [-34.1, -33.5, -33.0], "axis_of_b_in_HSE06": "-0.54 0.21 0.81", "quadrupole_coupling_eQVzz/h_MHz": {"HSE06": 9.73, "DD-PBE0": 9.61, "r²SCAN": 9.49, "PBEsol": 9.6, "PBEsol on the mesh": 9.47}, "η_in_HSE06": 0.27}, {"nucleus": "⁶⁹Ga", "count": 2, "place_Å": "2.49 0.49 -1.26", "from_the_nearest_atom_with_the_most_spin_Å": 1.94, "neighbours": "4 N at 1.92 to 1.94 Å", "spin_on_each_atom": {"HSE06": -0.005, "DD-PBE0": -0.004, "r²SCAN": -0.006, "PBEsol": -0.001, "PBEsol on the mesh": -0.001}, "spin_in_its_sphere_in_HSE06": {"s": -0.006, "p": -0.01, "d": 0.009}, "isotropic_a_MHz": {"HSE06": -33.3, "DD-PBE0": -31.8, "r²SCAN": -34.0, "PBEsol": -27.7, "PBEsol on the mesh": -27.2}, "axial_b_MHz": {"HSE06": -0.32, "DD-PBE0": -0.38, "r²SCAN": -0.28, "PBEsol": -0.62, "PBEsol on the mesh": -0.61}, "principal_values_in_HSE06_MHz": [-33.9, -33.1, -32.9], "axis_of_b_in_HSE06": "-0.12 -0.55 0.83", "quadrupole_coupling_eQVzz/h_MHz": {"HSE06": 12.4, "DD-PBE0": 12.1, "r²SCAN": 11.7, "PBEsol": 11.2, "PBEsol on the mesh": 11.2}, "η_in_HSE06": 0.31}, {"nucleus": "⁶⁹Ga", "count": 1, "place_Å": "0.83 -0.48 -3.87", "from_the_nearest_atom_with_the_most_spin_Å": 1.94, "neighbours": "4 N at 1.93 to 1.94 Å", "spin_on_each_atom": {"HSE06": -0.002, "DD-PBE0": -0.002, "r²SCAN": -0.004, "PBEsol": 0.001, "PBEsol on the mesh": 0.001}, "spin_in_its_sphere_in_HSE06": {"s": -0.005, "p": -0.01, "d": 0.01}, "isotropic_a_MHz": {"HSE06": -32.2, "DD-PBE0": -30.7, "r²SCAN": -33.3, "PBEsol": -27.3, "PBEsol on the mesh": -27.3}, "axial_b_MHz": {"HSE06": 1.1, "DD-PBE0": 1.08, "r²SCAN": 1.03, "PBEsol": 1.08, "PBEsol on the mesh": 1.07}, "principal_values_in_HSE06_MHz": [-33.7, -32.9, -30.0], "axis_of_b_in_HSE06": "0.70 -0.41 0.58", "quadrupole_coupling_eQVzz/h_MHz": {"HSE06": 9.44, "DD-PBE0": 9.04, "r²SCAN": 8.47, "PBEsol": 7.19, "PBEsol on the mesh": 7.54}, "η_in_HSE06": 0.32}, {"nucleus": "⁶⁹Ga", "count": 2, "place_Å": "-0.76 2.28 -3.88", "from_the_nearest_atom_with_the_most_spin_Å": 3.91, "neighbours": "4 N at 1.93 to 1.94 Å", "spin_on_each_atom": {"HSE06": -0.001, "DD-PBE0": -0.001, "r²SCAN": -0.003, "PBEsol": 0.002, "PBEsol on the mesh": 0.002}, "spin_in_its_sphere_in_HSE06": {"s": -0.005, "p": -0.008, "d": 0.01}, "isotropic_a_MHz": {"HSE06": -31.7, "DD-PBE0": -30.2, "r²SCAN": -33.0, "PBEsol": -27.1, "PBEsol on the mesh": -26.7}, "axial_b_MHz": {"HSE06": 1.27, "DD-PBE0": 1.25, "r²SCAN": 1.18, "PBEsol": 1.26, "PBEsol on the mesh": 1.24}, "principal_values_in_HSE06_MHz": [-33.3, -32.7, -29.2], "axis_of_b_in_HSE06": "0.00 0.74 0.67", "quadrupole_coupling_eQVzz/h_MHz": {"HSE06": 7.6, "DD-PBE0": 7.28, "r²SCAN": 6.83, "PBEsol": 5.99, "PBEsol on the mesh": 6.03}, "η_in_HSE06": 0.49}, {"nucleus": "⁶⁹Ga", "count": 2, "place_Å": "-2.40 3.21 -1.22", "from_the_nearest_atom_with_the_most_spin_Å": 5.2, "neighbours": "4 N at 1.92 to 1.95 Å", "spin_on_each_atom": {"HSE06": -0.006, "DD-PBE0": -0.005, "r²SCAN": -0.007, "PBEsol": -0.002, "PBEsol on the mesh": -0.002}, "spin_in_its_sphere_in_HSE06": {"s": -0.005, "p": -0.01, "d": 0.008}, "isotropic_a_MHz": {"HSE06": -32.8, "DD-PBE0": -31.1, "r²SCAN": -33.3, "PBEsol": -27.7, "PBEsol on the mesh": -26.9}, "axial_b_MHz": {"HSE06": 0.27, "DD-PBE0": 0.24, "r²SCAN": 0.33, "PBEsol": 0.08, "PBEsol on the mesh": 0.07}, "principal_values_in_HSE06_MHz": [-33.3, -32.8, -32.2], "quadrupole_coupling_eQVzz/h_MHz": {"HSE06": 10.5, "DD-PBE0": 10.4, "r²SCAN": 10.3, "PBEsol": 10.3, "PBEsol on the mesh": 10.3}, "η_in_HSE06": 0.28}], "agreement_between_methods": {"about": "Each is against HSE06. The overlap is 1 − Σ|s − s′|/Σ(|s| + |s′|) over all atoms, and is 1 where their spins are the same. The counts and the mean are over the shells above that have a principal value of 5 MHz or more in HSE06, and the mean is of the changes' sizes, in the principal value whose axis lies nearest to that of HSE06's largest.", "DD-PBE0": {"overlap_of_the_atoms'_spins": 0.97, "shells_with_the_same_sign_of_a": "8 of 8", "same_strongest_shell": true, "mean_change_in_the_largest_principal_value_percent": 5}, "r²SCAN": {"overlap_of_the_atoms'_spins": 0.95, "shells_with_the_same_sign_of_a": "8 of 8", "same_strongest_shell": true, "mean_change_in_the_largest_principal_value_percent": 9}, "PBEsol": {"overlap_of_the_atoms'_spins": 0.85, "shells_with_the_same_sign_of_a": "8 of 8", "same_strongest_shell": false, "mean_change_in_the_largest_principal_value_percent": 17}}, "host_crystal": {"space_group": "P6_3mc", "primitive_cell_Å": ["3.1839 0.0000 0.0000", "-1.5920 2.7574 0.0000", "0.0000 0.0000 5.1846"], "supercell_matrix": [[3, -1, 1], [-2, -3, 2], [1, -2, -2]], "nearest_image_Å": 12.6}, "run_times": ["a rough start in PBEsol or PBEsol+U, an HSE06 relaxation, and the couplings in HSE06 and then in the three other methods, and in PBEsol on a mesh, in VASP (155 atoms): 5,781 s on 32 vCPUs (AMD EPYC).", "a rough start in PBEsol or PBEsol+U and an HSE06 relaxation of the other state, in VASP (155 atoms): 2,074 s on 32 vCPUs (Intel Xeon)."]}